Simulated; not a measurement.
{"step": "BF2* → BF* + F*", "face": "Ir(100)", "about": "Part of a network of reactions for the thermal atomic layer deposition of Ir on itself. The slab was cut from the crystal at rev-vdW-DF2's lattice (a = 3.859 Å), and is 7.7 Å thick, with its lowest 60% of atoms held. In rev-vdW-DF2 its surface energy is 22% above that of the lowest face that was tried, (111). In rev-vdW-DF2's tests of this slab with Cl, CO and an adatom, a finer k-mesh than the energies' moved an energy of adsorption by up to 0.009 eV (0.5%), a wider cell (where the site was the same) by 0.02 eV (0.9%), and more held layers by 0.06 eV (3.3%), where the percentages are of those energies' mean size. This face is as it was cut. A real clean Ir(100) takes on a denser, nearly hexagonal top layer, which many adsorbates undo, and which wasn't calculated.", "method": "Plane-wave PAW DFT in our DFT code. rev-vdW-DF2 made the structures and vibrations, from starts that learned potentials proposed, and r²SCAN+rVV10, optB88-vdW and RPBE are single points on those structures. optB88-vdW is close kin to rev-vdW-DF2, so their agreement shows little, and RPBE has no dispersion, so it binds large fragments too weakly. A star marks what is adsorbed. Each fragment is alone in its cell on a clean face, where a film that grows is crowded and rough. Energies are electronic, with no zero-point energy unless they say so. The slab is Ir80, with its lowest 48 atoms held, in a cell of 1.19 nm² by 22.5 Å, with a dipole correction. Its k-mesh is 2×2 shifted for structures and 3×3 shifted for energies, which are extrapolated from a Gaussian smearing of 0.2 eV. Each energy had a search for lower electronic states. rev-vdW-DF2's also tested for a magnet, and the other methods have spin only where it found one. Wavenumbers are with the slab held still, so by the reduced mass the stretch of a bond to one of its atoms is too low, by up to about half where that atom is much the lighter. Reactants and products are each at their lowest found, and apart, from runs that aren't among those timed here. Atoms count as bonded within 1.22 times the sum of their covalent radii plus 0.1 Å, and hollows of different stacking aren't told apart.", "search": "The learned potential PET-MAD began 18 scans and 40 guesses with the bonds half made, and refined the lowest, which it also tried at 24 other places. Another learned potential climbed from 32 copies of the lowest tops. DFT tried 1 of the lowest paths, and a lower one may exist. Moves between sites and conformers are taken to be faster than the step. One calculator jumped between all these structures, which is the likely cause of any warning on its trajectory's energy.", "known_errors": ["Against 15 barriers of small molecules on Ru, Rh, Ir and NiAl, derived from measurements (three are those of functionals that match molecular beams, one of them RPBE), the mean absolute error was 0.41 eV (46% of the mean size) in rev-vdW-DF2, 0.50 (55%) in r²SCAN+rVV10, 0.35 (39%) in optB88-vdW and 0.16 (18%) in RPBE. On average rev-vdW-DF2 put the 7 from the gas 0.56 eV (77%) too low, the 5 splittings on the surface 0.29 eV (31%) too low and the 3 recombinations 0.28 eV (22%) too high. In rev-vdW-DF2, 29 differences between them of over 0.2 eV (0.87 on average) were 58% off, and 86% had the right sign. So rev-vdW-DF2 missed our pass mark (0.2 eV and 25%, with differences under 50% off and 85% right in sign). RPBE met it. Trends between faces are barely tested. No measured case had a halogen, a precursor or a large ligand, or was on Mo or a silicide.", "A random 162 steps were searched again on PET-MAD alone, about three times as hard and from another seed. In rev-vdW-DF2 its top was over 0.1 eV lower (about 14% of a typical barrier) in 24, and that much higher in 11. Only 10 of the lower ones were converged saddles that lead to the products, and those were at most 0.5 eV lower.", "As a test of the program alone, VASP made r²SCAN+rVV10 single points on the same structures for 1099 steps of smaller fragments without spin. Its barriers differed from our DFT code's by a mean 0.004 eV (0.6% of their mean size), and by at most 0.03."], "outcome": "The top is a saddle that was converged on DFT's forces, with a negative curvature along its mode. DFT relaxations from its two sides gave the structures before and after it. Those could stop at 0.05 eV/Å, so either may be a shelf and no true minimum.", "top_above_the_reactants_eV": {"rev-vdW-DF2": 0.79, "r²SCAN+rVV10": 0.7, "optB88-vdW": 0.83, "RPBE": 0.96, "range": "0.26 eV, 32% of their mean size (0.13 eV without RPBE)"}, "reaction_energy_eV": {"rev-vdW-DF2": 0.21, "r²SCAN+rVV10": 0.06, "optB88-vdW": 0.31, "RPBE": 0.33, "range": "0.27 eV, 119% of their mean size (0.25 eV without RPBE)", "signs": "agree"}, "rates": {"about": "By transition-state theory, at kT/h over the highest in free energy of the top and the two sides, with no tunnelling, diffusion or count of equivalent paths. Where two fragments meet, a constant is per site, and is to be multiplied by both coverages. The adsorbate's atoms vibrate harmonically on a rigid slab, with imaginary modes and those under 50 cm⁻¹ raised to that, which understates the entropy of what is loosely bound.", "°C": [200, 300, 400], "forward": {"rev-vdW-DF2_zero_point_change_to_the_top_eV": -0.05, "rev-vdW-DF2_prefactor_over_the_top_at_300_°C_per_s": "6.7e+11", "log10_rate_constant_per_s": {"rev-vdW-DF2": [4.0, 5.4, 6.4], "r²SCAN+rVV10": [4.9, 6.2, 7.0], "optB88-vdW": [3.6, 5.0, 6.1], "RPBE": [2.2, 3.9, 5.1], "range": [2.7, 2.3, 1.9], "range_without_RPBE": [1.3, 1.2, 0.9]}}, "backward": {"rev-vdW-DF2_zero_point_change_to_the_top_eV": 0.0, "rev-vdW-DF2_prefactor_over_the_top_at_300_°C_per_s": "5.2e+12", "log10_rate_constant_per_s": {"rev-vdW-DF2": [6.7, 7.7, 8.5], "r²SCAN+rVV10": [5.9, 7.1, 8.0], "optB88-vdW": [7.3, 8.2, 8.9], "RPBE": [6.0, 7.2, 8.1], "range": [1.4, 1.1, 0.9], "range_without_RPBE": [1.4, 1.1, 0.9]}}}, "in_rev-vdW-DF2": {"apart": {"BF2*": "B to 1 Ir", "BF*": "B to 4 Ir", "F*": "F to 2 Ir"}, "along_the_path": {"before": {"eV_against_the_top_on_the_structures_mesh": -0.73, "parting_F1–B2_Å": 1.35, "bonded": "B to 2 Ir"}, "top": {"eV_against_the_top_on_the_structures_mesh": 0.0, "parting_F1–B2_Å": 2.01, "bonded": "F to 2 Ir; B to 2 Ir"}, "after": {"eV_against_the_top_on_the_structures_mesh": -0.53, "parting_F1–B2_Å": 4.14, "bonded": "F to 2 Ir; B to 4 Ir"}}, "at_the_top": {"bonds_to_the_slab_Å": {"F1–Ir(s)": [2.23, 2.23], "B2–Ir(s)": [2.12, 2.12]}, "own_bonds_Å": {"B2–F3": 1.3}, "bader_charge_e": -0.24, "bader_charges_e": {"F1": -0.63, "B2": 1.21, "F3": -0.82}, "work_function_eV": {"clean": 5.81, "with_it": 5.98}, "d_band_centre_of_the_bonded_atoms_when_clean_eV": -2.02, "largest_move_of_a_slab_atom_Å": 0.1, "wavenumbers_cm-1": "277i 116 142 176 259 318 355 433 1319", "structure_Å": "F1 0.00 0.00 1.71; B2 0.00 -2.00 1.62; F3 0.00 -2.20 2.91; Ir(s) -1.45 0.34 0.04; Ir(s) 1.45 0.34 0.04; Ir(s) -1.35 -2.41 0.04; Ir(s) 1.35 -2.41 0.04"}}, "run_times": ["a search for a fragment's poses with the learned potential PET-MAD (83 atoms): 339 s on 16 vCPUs (Intel Xeon).", "a search for a step's saddles with the learned potential PET-MAD (83 atoms): 818 s on 16 vCPUs (Intel Xeon).", "rev-vdW-DF2 search for a saddle and its ends in our DFT code, with the learned potential PET-MAD choosing the steps (83 atoms): 745 s on 16 vCPUs (Intel Xeon).", "rev-vdW-DF2 relaxation of a slab in our DFT code (80 atoms): 58 s on 16 vCPUs (Intel Xeon).", "rev-vdW-DF2 single point on a slab in our DFT code, with a search for lower electronic states, 3 runs (80 to 83 atoms): 42 to 458 s each on 16 vCPUs (AMD EPYC, Intel Xeon).", "r²SCAN+rVV10 single point on a slab in our DFT code, with a search for lower electronic states, 2 runs (80 to 83 atoms): 181 to 184 s each on 16 vCPUs (AMD EPYC).", "optB88-vdW single point on a slab in our DFT code, with a search for lower electronic states, 2 runs (80 to 83 atoms): 81 to 99 s each on 16 vCPUs (AMD EPYC, Intel Xeon).", "RPBE single point on a slab in our DFT code, with a search for lower electronic states, 2 runs (80 to 83 atoms): 84 to 227 s each on 16 vCPUs (Intel Xeon).", "searches for saddles and their ends with a learned potential, and not DFT (83 atoms): 24 s on one shared H100.", "rev-vdW-DF2 force constants of an adsorbate by finite differences in our DFT code (83 atoms): 350 s on 16 vCPUs (AMD EPYC)."]}